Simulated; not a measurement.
{"formula": "CaHfBi2", "space_group": "R-3m", "property": "plasma frequency and Fermi velocity", "method": {"name": "r²SCAN+rVV10", "program": "The DFT code and BoltzTraP2 26.3.1", "known_error": "In our tests on 28 metals, its plasma frequencies missed the measured ones by 13% in the median and were mostly too high, most of all in the magnets Fe and FeSn, at 1.7 and 2.6 times the measured."}, "notes": ["BoltzTraP2 interpolated the bands from 208 irreducible k-points. The sums over the Fermi surface are at 300 K, without spin–orbit coupling. The plasma frequency is Drude's, unscreened. All electrons are taken to have one mean free path λ, which isn't calculated. Correlations that make electrons heavier are left out."], "values": {"plasma_frequency_eV": 2.47, "rms_fermi_velocity_1e5_m_per_s": 6.07, "resistivity_times_mean_free_path_1e-16_ohm_m2": 50.7, "lowest_plasma_frequency_eV": 1.98, "highest_plasma_frequency_eV": 2.68, "resistivity_times_mean_free_path_along_best_axis_1e-16_ohm_m2": 43.7, "resistivity_times_mean_free_path_along_worst_axis_1e-16_ohm_m2": 74.5}, "structure": {"cell": {"a": 4.277, "c": 22.177}, "sites": [["Ca", "3a", 0, 0, 0], ["Hf", "3b", 0, 0, 0.5], ["Bi", "6c", 0, 0, 0.2426]], "relaxed_in": "r²SCAN+rVV10", "starting_structure": "a calculated one from the Alexandria database"}, "ground_state": {"method": "r²SCAN+rVV10", "program": "dft", "energy_above_hull_meV_per_atom": 0, "magnetic_order": "none"}, "notes_on_the_results": {"notes": ["The plasma frequency is 2.68 eV in the ab plane and 1.98 along c, with a root mean square of 2.47. On their own k-mesh, these sums have 0.19 states per eV and atom at the Fermi level.", "The resistivity times λ is 43.7 × 10⁻¹⁶ Ω m² in the ab plane and 74.5 along c, with a harmonic mean of 50.7.", "The remaining notes are on the crystal's structure and ground state.", "Spin–orbit coupling takes the ground state's density of states at the Fermi level from 0.19 to 0.23 per eV per atom."]}, "run_times": {"this_property": ["r²SCAN+rVV10 single point with band energies, 2 runs (4 atoms, 400 k-points): 13 s (bands at 88 k-points) and 13 s (bands at 208 k-points) on 4 vCPUs (AMD EPYC).", "r²SCAN+rVV10 single point with band energies (4 atoms, 400 k-points, bands at 320 k-points): 8 s on 16 vCPUs (AMD EPYC).", "BoltzTraP2, band interpolation and Boltzmann transport, 2 runs (4 atoms, 4 bands): 5 s (88 irreducible k-points) and 5 s (208 irreducible k-points) on 4 vCPUs (AMD EPYC).", "Together these used 4.5 vCPU-minutes."]}}